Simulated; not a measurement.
{"formula": "Lu0.65Bi0.35VO4", "space_group": "I4_1/a", "property": "random alloy", "of": {"alloy": "Lu1-xBixVO4", "x": 0.35}, "method": {"name": "r²SCAN on a special quasirandom cell of 120 atoms, at 0 K and without the entropy of mixing; the gap is HSE06's without spin–orbit coupling, self-consistent on one k-point, plus what a dense mesh adds in the end members, and with degenerate band edges averaged", "program": "The DFT code, and icet 4.0 for the arrangement", "known_error": "In our tests on 25 oxides of early transition metals to which it gave 2 to 4 eV, HSE06 missed the measured gap, mostly an edge of absorption, by 0.4 eV on average, and was usually too wide."}, "notes": ["In our tests two codes' mixing energies differed by up to 1.3 meV per atom, which here would be 0.03 eV in the interaction parameter.", "The distances are means over each shared site's 8 nearest atoms.", "The formation energy is relative to rhombohedral Bi, hcp Lu (ferromagnetic in r²SCAN, unlike the real metal; the moments lower that metal by about 25 meV per Lu atom), bcc V and O₂ molecules.", "Coordinates of k are in the reciprocal axes of the conventional cell."], "values": {"band_gap_eV": 3.64, "band_gap_with_spin_orbit_eV": null, "gap_type": null, "bowing_at_this_x_eV": null, "end_members_gaps_in_this_structure_eV": {"LuVO4": 4.18, "BiVO4": 3.29}, "mixing_energy_meV_per_atom": 5.6, "interaction_parameter_eV_per_shared_site": 0.146, "formation_energy_eV_per_atom": -2.833, "density_g_per_cm3": 7.09, "volume_Å3_per_atom": 11.78, "volume_above_vegards_law_percent": 0.0, "mean_nearest_neighbour_distances_Å": {"Lu–O": 2.33, "Bi–O": 2.43}}, "structure": {"origin_choice": 2, "cell": {"a": 5.021, "c": 11.218}, "sites": [[{"Lu": 0.65, "Bi": 0.35}, "4a", 0, 0.25, 0.125], ["V", "4b", 0, 0.25, 0.625], ["O", "16f", 0.1463, 0.0034, 0.2948]], "relaxed_in": "r²SCAN", "starting_structure": "one between the relaxed LuVO4 and BiVO4, both begun in the structure of LuVO4, which is a calculated one from the Materials Project"}, "ground_state": {"method": "r²SCAN", "program": "dft", "energy_above_hull_meV_per_atom": 19}, "notes_on_the_results": {"notes": ["The valence top has only 25% of its weight at zone-boundary point k = (0.5, 0, 0.5) and the conduction bottom has only 40% of its weight at zone-boundary point k = (0.5, 0, 0.5), unlike an end member's, so the gap counts as neither direct nor indirect. It may be narrower in a larger cell.", "The gap with spin–orbit coupling has no value, since the valence top's levels lie 0.20 eV apart in this cell, and the coupling moves them differently. Taken as it stands, the coupling's change of −0.13 eV would give 3.51 eV.", "The bowing has no value, since a band edge is unlike the end members'. Taken as they stand, the gaps would give 3.65 eV.", "That figure is of the gap at zone-boundary point k = (0.5, 0, 0.5), which is 4.99 eV in LuVO4 and 3.50 in BiVO4.", "Among measured and predicted phases the hull is of LuVO4 (I4_1/amd) and BiVO4 (I4_1/a), and lies 13 meV per atom below the end members in this structure, from which the mixing energy is taken.", "The structure is the supercell's average, in LuVO4's symmetry, and the atoms lie up to 0.14 Å from its sites. A learned potential took the relaxation's first steps, and DFT finished it."]}, "run_times": {"this_property": ["r²SCAN single point, 2 runs (12 atoms): 8 s (288 k-points) and 9 s (75 k-points, spin-polarised) on 4 vCPUs.", "r²SCAN relaxation (12 atoms, 75 k-points, 6 steps): 7 s on 4 vCPUs (AMD EPYC).", "r²SCAN single point with band energies, 2 runs (12 atoms, 75 k-points): 4 s (bands at 3 k-points) and 7 s (bands at 80 k-points) on 4 vCPUs (AMD EPYC).", "The learned potential PET-OMat, first guess at the structure, which DFT may not use (12 atoms): 9 s on 4 vCPUs (Intel Xeon).", "r²SCAN single point, 5 runs (12 atoms): from 9 s (75 k-points, spin-polarised) to 12 s (256 k-points) on 4 vCPUs (Intel Xeon), summing to 52 s.", "r²SCAN relaxation, 3 runs (12 atoms): from 7 s (36 k-points, 2 steps) to 13 s (75 k-points, 7 steps) on 4 vCPUs (Intel Xeon), summing to 31 s.", "r²SCAN relaxation (120 atoms, 2×2×2 k-mesh, 4 steps): 3.0 min on 16 vCPUs (Intel Xeon).", "r²SCAN single point with band energies, 5 runs (12 atoms): from 5 s (10 k-points, bands at 5 k-points) to 12 s (75 k-points, bands at 60 k-points) on 4 vCPUs (Intel Xeon), summing to 45 s.", "r²SCAN single point with band energies (120 atoms, 1 k-point, bands at 15 k-points): 3.9 min on 16 vCPUs (Intel Xeon).", "The learned potential PET-MAD, relaxations of the shaken end members, with the choice of their supercell (120 atoms): 59 s on 4 vCPUs (AMD EPYC).", "HSE06 single point with band energies, 4 runs (12 atoms, bands at 5 k-points): from 19 s (75 k-points) to 29 s (10 k-points) on 16 vCPUs (Intel Xeon), summing to 1.7 min.", "icet and the learned potential PET-MAD, search for a special quasirandom structure, and its relaxation to start DFT from (120 atoms): 75 s on 4 vCPUs (AMD EPYC).", "r²SCAN+SOC single point with band energies, 2 runs (12 atoms, 10 k-points, bands at 5 k-points): 12 to 14 s each on 4 vCPUs (Intel Xeon).", "r²SCAN+SOC single point with band energies (120 atoms, 1 k-point, bands at 1 k-point): 1.8 min on 16 vCPUs (Intel Xeon).", "HSE06 single point with unfolded bands (120 atoms, 1 k-point, bands at 5 k-points): 71 min on 16 vCPUs (Intel Xeon).", "Together these used 22 vCPU-hours.", "Its runs, timed or not, include those on its pure end members."]}}